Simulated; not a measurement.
{"material": "amorphous Si₅₅B₄₅ oxide", "family": "silicate glasses and oxynitrides", "design": {"base": "Si", "second": "B", "second_percent": 45, "third": null, "third_percent": 0, "fourth": null, "fourth_percent": 0, "nitrogen": 0}, "nominal_atomic_percent": {"B": 16.22, "O": 63.96, "Si": 19.82}, "method": "One cell of this glass, which learned potentials quenched from the melt and DFT then relaxed. One cell's values scatter about the glass's. Springs kept the hot anions from pairing. So fast a quench leaves more disorder than a real glass has, and the composition may really crystallise or unmix. VASP then calculated the cells in r²SCAN+rVV10 at one k-point, without spin. A cell counts as relaxed if no force is over 0.15 eV/Å. A learned potential proposes how the ions follow a strain or a field, and directions in which it slides are pinned. That can leave one cell's modulus a fifth too high. The moduli are Voigt's averages, an upper bound. Neighbours are counted within 1.32 times the cation's usual distance to its three nearest anions, and their means are over the cations. The mean bond length averages each kind of bond's median. The formation energy is from the elements' crystals and molecules, whose runs had their own cutoff and k-meshes, with no correction. The electrons' responses are plain r²SCAN's. The spectrum is of independent electrons on a finer mesh, with the empty bands raised by HSE06's shift. Tauc's line is fitted where α is 30,000 to 200,000 per cm, and no gap is given where it ends well below the cells' lowest transitions. The index is at 633 nm, from ε∞ in a finite field, with that spectrum's dispersion.", "check_against_measurements": {"summary": "Against measurements on dense films and bulk glasses of oxides and oxynitrides, this method's mean error, and its root-mean-square error in a change, were: density 1% low and 5% (45 cases); Young's modulus 18% low and 21% (29 cases); index 1% high and 3% (34 cases); dielectric constant κ 3% low and 37% (76 cases); Tauc gap 13% low and 23% (31 cases, and 1 with no value). Over amorphous materials of all sorts, they were 1% high and 2% for 50 bond lengths, and 1% high and 13% for 53 coordination numbers. No formation energy or thermal conductivity was compared.", "properties": {"density": {"bar": "met", "least_change_taken_as_resolved": "12%"}, "Young's modulus": {"bar": "missed, with an error in a change of 21% (23% among films), against a bar of 11% and 64% for predicting no change", "least_change_taken_as_resolved": "26%"}, "refractive index": {"bar": "missed, with an error in a change of 4.1% among films, against a bar of 3.5% and 19% for predicting no change", "least_change_taken_as_resolved": "7%"}, "dielectric constant κ": {"bar": "missed, with an error in a change of 37% (45% among films), against a bar of 15% and 90% for predicting no change", "least_change_taken_as_resolved": "57%"}, "Tauc gap": {"bar": "missed, with an error in a change of 23%, against a bar of 9% and 39% for predicting no change", "least_change_taken_as_resolved": "26%"}, "mean bond length": {"bar": "missed, with an error in a change of 2.7% among films, against a bar of 2% and 22% for predicting no change", "least_change_taken_as_resolved": "4%"}, "mean coordination number": {"bar": "missed, with an error in a change of 13% (15% among films), against a bar of 10% and 69% for predicting no change", "least_change_taken_as_resolved": "17%"}}}, "atoms_in_the_cell": {"B": 16, "O": 62, "Si": 19}, "density_g_per_cm3": 2.023, "youngs_modulus_gpa": 47.324, "mean_coordination": 3.543, "mean_bond_length_angstrom": 1.521, "formation_energy_ev_per_atom": -2.797, "bulk_modulus_gpa": 25.549, "shear_modulus_gpa": 19.863, "failures": [], "structure_from_the_learned_potential": {"cubic_cell_side_angstrom": 11.185, "positions_angstrom": {"B": [[8.552, 10.61, 6.117], [0.699, 9.37, 0.696], [4.368, 9.576, 1.86], [1.773, 2.505, 7.905], [0.274, 9.085, 6.857], [10.669, 6.952, 7.75], [4.493, 10.729, 5.865], [5.314, 0.087, 3.462], [8.629, 0.442, 8.318], [3.892, 1.861, 6.651], [9.776, 8.59, 5.118], [3.256, 6.397, 7.339], [7.761, 3.558, 0.864], [10.457, 0.828, 0.895], [1.051, 0.13, 7.879], [0.944, 11.112, 10.45]], "O": [[5.084, 10.665, 2.266], [9.137, 8.441, 1.959], [10.747, 9.055, 11.153], [2.995, 5.715, 8.492], [4.648, 9.083, 0.64], [9.428, 7.517, 4.357], [8.833, 9.559, 5.317], [8.117, 3.247, 2.138], [3.078, 2.596, 7.486], [0.863, 8.869, 1.947], [0.886, 5.168, 4.477], [7.237, 2.758, 5.375], [7.28, 6.141, 8.604], [5.819, 4.623, 4.387], [1.037, 1.427, 7.468], [6.334, 0.998, 3.514], [2.333, 6.379, 6.327], [7.507, 0.219, 5.723], [5.998, 9.005, 9.666], [0.832, 10.317, 6.981], [9.213, 10.934, 7.271], [1.28, 4.486, 1.91], [3.417, 8.971, 2.618], [10.347, 3.679, 3.448], [4.333, 7.054, 10.23], [3.187, 4.848, 11.069], [6.904, 7.84, 6.658], [11.03, 8.713, 5.606], [1.238, 3.491, 8.684], [11.156, 0.79, 10.887], [4.86, 9.489, 6.314], [8.372, 8.56, 8.746], [9.791, 10.946, 1.428], [8.191, 2.739, 11.039], [2.248, 6.82, 1.316], [9.408, 6.899, 7.169], [3.972, 0.485, 6.737], [6.586, 7.247, 0.399], [5.249, 4.674, 9.453], [0.183, 8.141, 7.847], [7.919, 6.267, 2.537], [1.836, 7.51, 3.935], [9.988, 3.947, 9.575], [10.414, 1.989, 1.58], [5.332, 6.073, 2.321], [7.005, 4.677, 0.637], [1.565, 10.289, 0.197], [5.954, 4.567, 6.927], [4.434, 7.086, 7.223], [8.925, 1.474, 3.84], [4.671, 2.561, 5.766], [7.511, 3.527, 8.661], [10.536, 6.137, 2.451], [3.443, 5.487, 4.082], [8.12, 9.697, 11.073], [9.189, 1.584, 8.776], [0.735, 5.317, 10.667], [1.347, 11.007, 9.178], [5.259, 7.291, 4.708], [4.536, 10.995, 4.535], [0.036, 5.814, 8.218], [7.533, 11.08, 8.937]], "Si": [[0.242, 4.624, 9.281], [8.734, 2.951, 9.525], [6.494, 4.739, 8.434], [9.446, 2.551, 2.752], [5.354, 7.95, 6.195], [3.945, 5.55, 9.814], [2.131, 6.149, 4.748], [0.173, 4.86, 3.054], [5.897, 3.613, 5.632], [7.487, 1.369, 4.588], [6.721, 6.048, 1.479], [7.488, 9.603, 9.598], [9.414, 9.494, 0.799], [9.276, 7.092, 2.823], [2.132, 8.003, 2.435], [5.391, 8.075, 10.846], [7.968, 7.339, 7.769], [1.851, 5.371, 0.665], [4.987, 5.902, 3.891]]}}, "structure_relaxed_by_dft": {"cubic_cell_side_angstrom": 11.171, "positions_angstrom": {"B": [[8.553, 10.587, 6.107], [0.687, 9.338, 0.676], [4.362, 9.594, 1.845], [1.771, 2.518, 7.904], [0.292, 9.076, 6.831], [10.664, 6.953, 7.745], [4.483, 10.715, 5.863], [5.304, 0.114, 3.457], [8.625, 0.437, 8.308], [3.894, 1.86, 6.661], [9.772, 8.552, 5.11], [3.241, 6.399, 7.338], [7.742, 3.541, 0.872], [10.452, 0.833, 0.882], [1.059, 0.13, 7.852], [0.954, 11.089, 10.423]], "O": [[5.069, 10.691, 2.252], [9.125, 8.43, 1.959], [10.711, 9.04, 11.122], [2.982, 5.706, 8.486], [4.66, 9.084, 0.634], [9.413, 7.479, 4.352], [8.827, 9.52, 5.326], [8.11, 3.245, 2.148], [3.078, 2.612, 7.481], [0.839, 8.834, 1.929], [0.861, 5.196, 4.479], [7.259, 2.767, 5.369], [7.286, 6.135, 8.611], [5.799, 4.601, 4.369], [1.041, 1.436, 7.468], [6.328, 1.023, 3.52], [2.312, 6.4, 6.33], [7.51, 0.213, 5.71], [5.981, 8.983, 9.632], [0.841, 10.316, 6.936], [9.213, 10.922, 7.26], [1.288, 4.48, 1.925], [3.401, 8.992, 2.595], [10.342, 3.666, 3.457], [4.314, 7.039, 10.224], [3.181, 4.827, 11.06], [6.9, 7.818, 6.651], [11.03, 8.676, 5.589], [1.236, 3.497, 8.691], [11.166, 0.793, 10.87], [4.865, 9.474, 6.303], [8.367, 8.552, 8.738], [9.773, 10.938, 1.406], [8.173, 2.72, 11.033], [2.26, 6.811, 1.324], [9.405, 6.902, 7.154], [3.953, 0.481, 6.739], [6.573, 7.231, 0.386], [5.24, 4.667, 9.433], [0.192, 8.146, 7.837], [7.889, 6.26, 2.531], [1.847, 7.524, 3.933], [9.972, 3.946, 9.591], [10.402, 1.995, 1.569], [5.304, 6.063, 2.311], [6.976, 4.657, 0.64], [1.561, 10.253, 0.184], [5.973, 4.581, 6.91], [4.428, 7.072, 7.215], [8.932, 1.456, 3.836], [4.704, 2.543, 5.79], [7.507, 3.517, 8.654], [10.508, 6.116, 2.426], [3.424, 5.482, 4.096], [8.083, 9.682, 11.064], [9.183, 1.575, 8.78], [0.728, 5.324, 10.673], [1.343, 10.973, 9.148], [5.258, 7.271, 4.702], [4.542, 10.993, 4.537], [0.032, 5.814, 8.222], [7.518, 11.061, 8.913]], "Si": [[0.237, 4.626, 9.285], [8.726, 2.941, 9.525], [6.497, 4.736, 8.427], [9.442, 2.543, 2.753], [5.351, 7.935, 6.191], [3.934, 5.534, 9.804], [2.114, 6.163, 4.753], [0.166, 4.856, 3.055], [5.91, 3.611, 5.628], [7.494, 1.371, 4.586], [6.696, 6.035, 1.47], [7.468, 9.59, 9.582], [9.385, 9.482, 0.794], [9.252, 7.075, 2.814], [2.129, 8.008, 2.428], [5.378, 8.064, 10.824], [7.967, 7.33, 7.762], [1.853, 5.364, 0.676], [4.969, 5.887, 3.884]]}}, "run_times": ["melt and quench on the learned potential PET-MAD-S 1.6, 6 runs (97 to 100 atoms): 2,860 to 4,270 s each on 4 vCPUs (AMD EPYC, Intel Xeon).", "r²SCAN+rVV10 relaxation in VASP, 6 runs (97 to 100 atoms): 281 to 829 s each on 16 vCPUs (AMD EPYC, Intel Xeon).", "r²SCAN response to a field in VASP, 4 runs (97 to 100 atoms): 679 to 1,193 s each on 16 vCPUs (AMD EPYC, Intel Xeon).", "r²SCAN response to a field in VASP (again, by damped steps, as the Born charges had missed their sum rule), 3 runs (100 atoms): 1,005 to 2,899 s each on 16 vCPUs (AMD EPYC, Intel Xeon).", "r²SCAN+rVV10 force constants in VASP, 4 runs (97 to 100 atoms): 400 to 661 s each on 16 vCPUs (AMD EPYC).", "r²SCAN+rVV10 elastic constants in VASP, 6 runs (97 to 100 atoms): 642 to 1,083 s each on 16 vCPUs (AMD EPYC, Intel Xeon).", "HSE06 levels in VASP, 4 runs (97 to 100 atoms): 73 to 115 s each on 16 vCPUs (AMD EPYC, Intel Xeon).", "r²SCAN optical spectrum in VASP, 4 runs (97 to 100 atoms): 381 to 436 s each on 16 vCPUs (AMD EPYC, Intel Xeon)."]}